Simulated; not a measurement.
{"formula": "Zr4BTe4", "space_group": "C2/m", "property": "optical response and colour of a metal", "method": {"name": "r²SCAN", "program": "dft", "known_error": "In our tests on 21 metals, its reflectance near 633 nm missed the measured one by 4 percentage points in the median, but by 19 to 28 in copper, TiN and AuAl₂, and in an earlier test by 38 in VN."}, "notes": ["The spectrum is that of independent particles, without local fields or spin–orbit coupling. The free electrons' damping isn't calculated, but taken as 0.1 eV. The transitions between bands are smeared by 0.1 eV, and their lifetimes, which would smooth peaks and dips, are left out.", "A reflectance is a flat surface's at normal incidence, and the colour is that of its mirror reflection in daylight. They and ε are means over polarisations. The film is free-standing and has that mean ε, and the sunlight is AM1.5G. The sphere is far smaller than the wavelength, and a value for a range is a mean over photon energy.", "The lowest plasmon is taken as the first energy at which ε₁ rises through zero with an ε₂ under 2, or under 5 if that zero is sharp. The strongest peak of energy loss can lie far higher. Over 8 eV ε₁ often grazes zero, so the plasmon can be many eV wide, and another zero could have counted. Its energy hasn't been tested against measurement."], "caution": "Some of these results are doubtful; see the notes after them.", "structure": {"cell": {"a": 13.587, "b": 3.824, "c": 10.005, "beta": 121.17}, "sites": [["Zr", "4i", 0.1699, 0, 0.2501], ["Zr", "4i", 0.4256, 0, 0.0792], ["B", "2a", 0, 0, 0], ["Te", "4i", 0.1901, 0, 0.8006], ["Te", "4i", 0.3955, 0, 0.5933]], "relaxed_in": "r²SCAN", "starting_structure": "a guess, made by putting other elements into another crystal's structure, and relaxing or resizing it with learned potentials"}, "values": {"unscreened_plasma_energy_of_free_electrons_eV": 2.13, "least_unscreened_plasma_energy_over_polarisations_eV": 0.84, "polarisation_of_plasmon_and_onset": "in the direction in which the crystal conducts best", "lowest_plasmon_eV": 17.54, "interband_onset_eV": null, "reflectance_percent": {"450 nm": 38, "550 nm": 41, "633 nm": 41, "650 nm": 41}, "permittivity_at_633_nm": {"ε1": 12, "ε2": 13}, "interband_ε2": {"0.5 eV": 8.4, "0.75 eV": 6.1, "1 eV": 6.0, "1.25 eV": 6.1, "1.5 eV": 8.8, "2 eV": 14, "3 eV": 11, "5 eV": 10}, "colour_CIELAB": {"L*": 70, "a*": 0, "b*": 3, "C*": 3}, "sunlight_absorbed_by_an_opaque_piece_percent": 59, "daylight_through_a_10_nm_film_percent": 31, "width_of_hyperbolic_range_eV": 0.48, "absorption_of_a_small_sphere_in_water_um2_per_um3": {"400 to 700 nm": 11, "700 to 1350 nm": 5.0}, "mean_interband_ε2_from_800_to_2500_nm": 6.7}, "ground_state": {"method": "r²SCAN", "program": "dft", "energy_above_hull_meV_per_atom": 9, "magnetic_order": "none"}, "notes_on_the_results": {"notes": ["The free electrons' plasma energy is 2.13 eV (3.5 along b, 1.0 at 60° from c and 0.8 at 29° from a). The plasmon is given for light polarised in the direction in which the crystal conducts best. That polarisation's ε₁ first rises through zero at 1.19 eV, but with an ε₂ of 8.3 that is too damped to count as a plasmon. The lowest zero that is sharp, or has little loss, is the plasmon at 17.54 eV.", "Up to 8 eV, the mean ε₂ of the transitions between bands has a local peak of 14 at 2.1 eV. For light polarised in the direction in which the crystal conducts best, the ε₂ of the transitions between bands is already over 1 at 0.3 eV, the lowest energy that is looked at, so no onset is given. A clear window, in which it stays under 1 just above the plasmon, is looked for only where the plasmon lies under 5 eV.", "At 633 nm, by axis, ε is 5.5 + 7.8i along b, 15 + 14i nearly perpendicular to the bc plane and 16 + 18i at 8° from c. Depending on the polarisation, the reflectance runs from 31 to 48%, a contrast of 16 points by the unrounded values.", "The absorption of a small sphere of it in water has no strong, clear peak between 0.5 and 5 eV, but rises to 45 μm² per μm³ by 5 eV. The sphere's plasmon needs ε₁ near −3.5 and a small ε₂.", "From 0.3 eV, the lowest energy that is looked at, to 0.78 eV the crystal is hyperbolic: ε₁ is negative for one polarisation and positive for another, and in both larger in size than ε₂. The loss matters least at 0.45 eV, where ε is −71 + 28i along b and 17 + 6.7i nearly perpendicular to the bc plane. Its upper end is set by the negative ε₁, and just beyond it ε is −11 + 12i along b.", "Its free electrons move almost only along one direction. Such a metal often opens a gap by a Peierls distortion, which needs a larger cell or less symmetry than the relaxation allows."]}, "run_times": {"this_property": ["r²SCAN single point with independent-particle optics (9 atoms, 288 k-points, 140 bands, k·p interpolation between the k-points): 2.5 min on 4 vCPUs (AMD EPYC)."]}}